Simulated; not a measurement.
{"formula": "PdGa", "space_group": "P2_13", "property": "relaxed structure and ground state", "method": {"name": "HSEsol", "program": "dft", "in_general": "The crystal is relaxed with density functional theory in a plane-wave PAW code, using HSEsol, a hybrid of PBEsol with a quarter of exact exchange at short range, with spin. DFT starts from a learned potential's guess (PET-MAD or PET-OMat) where that lies near the starting structure, and from the starting structure too where the guess goes far. A few collinear magnetic orders are tried wherever a moment survives, and the relaxation keeps the starting symmetry unless such an order lowers it. All this is at 0 K, for perfectly ordered crystals, without zero-point energy, spin–orbit coupling, a Hubbard U or long-range dispersion forces. Here r²SCAN relaxes each crystal first and searches its magnetic orders. HSEsol then relaxes it again on a coarser k-mesh, and its energy is corrected to the usual mesh by the change that r²SCAN shows between the two. In HSE06, where we tested it, that leaves an error of about 2 meV per atom in an insulator, and up to 20 in a metal. Where both functionals give a crystal no moments and a gap of over 0.15 eV, and r²SCAN shows that the coarser mesh displaces its structure, that is corrected in the same way.", "caveats": ["HSEsol keeps HSE06's screening length, which HSE06's authors chose partly by its agreement with 13 solids' measured band gaps."]}, "notes": ["HSEsol began from r²SCAN's result, and ran on a coarser k-mesh. Its energy is corrected to the usual mesh by the change that r²SCAN shows between the two, which in a metal leaves it uncertain by 5 to 20 meV per atom."], "structure": {"cell": {"a": 4.861}, "sites": [["Pd", "4a", 0.3585, 0.3585, 0.3585], ["Ga", "4a", 0.6576, 0.6576, 0.6576]], "relaxed_in": "HSEsol", "starting_structure": "a measured one from the Crystallography Open Database", "before_relaxation": {"space_group": "P2_13", "cell": {"a": 4.897}, "sites": [["Pd", "4a", 0.3576, 0.3576, 0.3576], ["Ga", "4a", 0.657, 0.657, 0.657]]}}, "values": {"volume_Å3_per_atom": 14.36, "density_g_per_cm3": 10.19, "formation_energy_eV_per_atom": -0.839, "band_gap_eV": 0.0, "magnetic_order": "none"}, "measured": ["Measured at 295 K: a = 4.897 Å (Armbrüster et al., Zeitschrift für Kristallographie - New Crystal Structures 225, 617, 2010; COD 8103055). The relaxed volume is 2.2% smaller. In the measured cell, the relaxed fractional coordinates put every atom within 0.01 Å of its measured place."], "notes_on_the_results": {"notes": ["Relaxed PdGa: space group P2_13, 8 atoms in the primitive cell, 14.36 Å³ per atom, 10.19 g/cm³", "Neighbours: Pd has 7 Ga (1 at 2.52, 3 at 2.55 and 3 at 2.69 Å) and 6 Pd at 2.99 Å. Ga has 7 Pd (1 at 2.52, 3 at 2.55 and 3 at 2.69 Å) and 6 Ga at 3.01 Å.", "Formation energy: −0.839 eV per atom, from fcc Pd (space group Fm-3m, ferromagnetic in the lowest state that our search found in HSEsol, unlike the real metal) and α-Ga (space group Cmce).", "Magnetism: no moments. No lower state with moments came from a search in r²SCAN, or from a start with high spins in HSEsol.", "r²SCAN had relaxed the crystal to 14.75 Å³ per atom.", "Band gap (HSEsol): none, so it is a metal."]}, "run_times": {"this_calculation": ["r²SCAN single point, 7 runs (8 atoms): from 4 s (5×5×5 k-mesh) to 51 s (250 k-points, spin-polarised, light settings) on 4 vCPUs, summing to 2.6 min.", "r²SCAN relaxation (8 atoms, 432 k-points, 6 steps): 86 s on 4 vCPUs (Intel Xeon).", "HSEsol single point, 3 runs (8 atoms, 5×5×5 k-mesh): from 30 s to 74 s (spin-polarised) on 16 vCPUs, summing to 2.7 min.", "HSEsol relaxation (8 atoms, 5×5×5 k-mesh, 5 steps): 1.7 min on 16 vCPUs (Intel Xeon).", "Together these used 86 vCPU-minutes."]}}